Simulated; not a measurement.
{"formula": "K2NiVS4", "space_group": "Fddd", "property": "phonon spectrum", "method": {"name": "harmonic phonons by finite displacements in r²SCAN+rVV10", "program": "The DFT code for the forces and phonopy 4.13 for the interpolation, with our own scripts for the force constants and sums", "known_error": "In our tests of r²SCAN on magnetic insulators, mostly with a U, the highest optical frequency at Γ, without any longitudinal shift, was typically 1% from the measured one and at worst 35% (17 crystals), and the entropy, which lacks the spins' part, up to 22% too low (4)."}, "notes": ["The force constants are from frozen waves at 5 distinct wavevectors, on a superlattice that is at least 10 Å across.", "The LO–TO splitting is from Born charges and ε∞ found by perturbation theory with PBEsol+U, on the crystal as relaxed in PBEsol+U, with a U of 6.2 eV on Ni and 2.4 eV on V, so the longitudinal modes and the highest frequency are less sure than the rest.", "The optical frequencies at Γ are without the shift of the longitudinal modes.", "The sums over the modes are given whether or not the crystal survives to each temperature, and leave out anharmonicity, thermal expansion and the spins' part.", "An instability between the calculated wavevectors could be missed, as could a weak one to a uniform strain.", "The Debye temperature is that of a Debye spectrum with the same mean frequency, and can lie far from the usual one, which rests on the sound waves.", "The dispersion's lines are in the reciprocal axes of the conventional cell, and run from Γ up to the wave that doubles the primitive cell. A point with * is interpolated, which is least sure for the lowest branches, and can make a real mode imaginary. At ζ = 0 the longitudinal modes have their shift for that direction.", "Wavevectors q are in the reciprocal axes of the conventional cell. After ≡ comes the shortest equivalent one.", "The remaining notes are on the crystal's structure and ground state.", "r²SCAN's large moments can open a gap in a chalcogenide or pnictide of Fe, Co or Ni that is really a metal, as FeSe is, though a real gap may also be over twice as wide.", "r²SCAN+rVV10 can choose the wrong magnetic order, or give one to a crystal that really has none."], "structure": {"origin_choice": 2, "cell": {"a": 5.319, "b": 12.81, "c": 22.253}, "sites": [["K", "16g", 0.125, 0.125, 0.3024], ["Ni", "8a", 0.125, 0.125, 0.125], ["V", "8b", 0.125, 0.125, 0.625], ["S", "32h", 0.1181, 0.2754, 0.8213]], "relaxed_in": "r²SCAN+rVV10", "starting_structure": "a calculated one from the Alexandria database"}, "values": {"has_imaginary_modes": false, "highest_frequency_cm-1": 494, "optical_frequencies_at_gamma_cm-1": [33, 40, 60, 67, 74, 82, 88, 90, 96, 98, 100, 103, 117, 118, 118, 120, 121, 122, 128, 132, 140, 164, 165, 178, 185, 186, 187, 187, 193, 288, 291, 293, 294, 294, 296, 318, 323, 405, 410, 444, 444, 457, 462, 463, 473], "highest_longitudinal_frequency_at_gamma_cm-1": 494, "frequencies_at_zone_boundary_cm-1": {"q = (0, 0, 1)": [17, 17, 30, 30, 51, 51, 65, 65, 89, 89, 96, 96, 97, 97, 105, 105, 111, 111, 125, 125, 137, 137, 137, 137, 164, 164, 182, 182, 186, 186, 190, 190, 290, 290, 292, 292, 296, 296, 321, 321, 407, 407, 444, 444, 460, 460, 472, 472], "q = (0, 1, 0)": [40, 40, 60, 60, 69, 69, 70, 70, 82, 82, 91, 91, 98, 98, 106, 106, 116, 116, 124, 124, 126, 126, 139, 139, 156, 156, 178, 178, 190, 190, 193, 193, 290, 290, 291, 291, 296, 296, 322, 322, 403, 403, 455, 455, 464, 464, 470, 470], "q = (1, 0, 0) ≡ (0, 1, 1)": [46, 46, 55, 55, 68, 68, 73, 73, 84, 84, 90, 90, 94, 94, 109, 109, 115, 115, 125, 125, 126, 126, 139, 139, 156, 156, 178, 178, 190, 190, 194, 194, 289, 289, 294, 294, 294, 294, 322, 322, 403, 403, 455, 455, 464, 464, 470, 470], "q = (1/2, 1/2, 1/2)": [60, 60, 63, 68, 74, 74, 80, 80, 86, 87, 90, 93, 98, 98, 106, 107, 111, 118, 119, 122, 128, 132, 154, 159, 166, 167, 177, 179, 186, 188, 189, 190, 288, 290, 296, 297, 297, 298, 318, 322, 385, 389, 452, 456, 456, 457, 479, 482]}, "dispersion_cm-1": {"(ζ, 0, 0)": {"ζ = 0": [0, 0, 0, 33, 40, 62, 67, 74, 82, 88, 90, 96, 98, 100, 103, 117, 118, 120, 121, 122, 128, 132, 132, 140, 164, 165, 178, 185, 186, 187, 188, 193, 288, 291, 293, 294, 294, 296, 319, 323, 405, 410, 444, 457, 462, 463, 473, 494], "ζ = 1/2*": [56, 58, 62, 70, 75, 77, 79, 81, 86, 87, 89, 92, 98, 102, 105, 107, 108, 115, 125, 126, 126, 129, 153, 161, 165, 168, 178, 180, 184, 188, 188, 190, 288, 291, 295, 297, 298, 299, 316, 322, 384, 390, 451, 452, 458, 460, 478, 482], "ζ = 1": [46, 46, 55, 55, 68, 68, 73, 73, 84, 84, 90, 90, 94, 94, 109, 109, 115, 115, 125, 125, 126, 126, 139, 139, 156, 156, 178, 178, 190, 190, 194, 194, 289, 289, 294, 294, 294, 294, 322, 322, 403, 403, 455, 455, 464, 464, 470, 470]}, "(0, ζ, 0)": {"ζ = 0": [0, 0, 0, 33, 40, 60, 67, 74, 82, 90, 94, 96, 98, 100, 103, 117, 118, 118, 120, 122, 128, 128, 140, 147, 164, 165, 178, 185, 186, 187, 187, 193, 288, 291, 293, 294, 294, 296, 318, 323, 405, 410, 444, 445, 462, 463, 473, 477], "ζ = 1/2*": [23, 32, 46, 46, 54, 62, 67, 71, 84, 90, 92, 93, 97, 101, 104, 111, 114, 118, 124, 125, 126, 128, 139, 144, 160, 160, 177, 182, 189, 189, 191, 192, 288, 291, 292, 292, 295, 296, 320, 323, 403, 407, 450, 452, 460, 466, 470, 475], "ζ = 1": [40, 40, 60, 60, 69, 69, 70, 70, 82, 82, 91, 91, 98, 98, 106, 106, 116, 116, 124, 124, 126, 126, 139, 139, 156, 156, 178, 178, 190, 190, 193, 193, 290, 290, 291, 291, 296, 296, 322, 322, 403, 403, 455, 455, 464, 464, 470, 470]}, "(0, 0, ζ)": {"ζ = 0": [0, 0, 0, 33, 40, 60, 67, 74, 82, 88, 96, 98, 100, 101, 103, 117, 118, 118, 120, 121, 122, 132, 140, 143, 164, 165, 178, 185, 186, 187, 187, 193, 288, 291, 293, 294, 294, 296, 318, 323, 405, 410, 444, 445, 457, 463, 473, 474], "ζ = 1/2*": [11, 11, 27, 31, 37, 62, 67, 68, 84, 89, 96, 97, 98, 100, 103, 110, 113, 114, 123, 124, 130, 134, 139, 141, 164, 165, 179, 184, 185, 187, 188, 192, 289, 291, 292, 294, 295, 296, 319, 323, 406, 409, 445, 445, 458, 463, 472, 473], "ζ = 1": [17, 17, 30, 30, 51, 51, 65, 65, 89, 89, 96, 96, 97, 97, 105, 105, 111, 111, 125, 125, 137, 137, 137, 137, 164, 164, 182, 182, 186, 186, 190, 190, 290, 290, 292, 292, 296, 296, 321, 321, 407, 407, 444, 444, 460, 460, 472, 472]}}, "density_of_states": {"bin_width_cm-1": 25, "percent_of_modes": [0, 3, 9, 15, 16, 6, 5, 12, 0, 0, 0, 12, 4, 0, 0, 3, 1, 0, 10, 3]}, "mean_frequency_cm-1": 202, "mean_frequency_by_element_cm-1": {"K": 101, "Ni": 174, "V": 301, "S": 235}, "debye_temperature_of_the_mean_frequency_K": 388, "widest_gap_cm-1": 88, "branch_groups": [{"branches": 32, "range_cm-1": [0, 199], "kinetic_energy_percent": {"S": 41, "K": 37, "Ni": 13}}, {"branches": 6, "range_cm-1": [287, 299], "kinetic_energy_percent": {"S": 75, "Ni": 23}}, {"branches": 2, "range_cm-1": [316, 325], "kinetic_energy_percent": {"S": 76, "Ni": 16}}, {"branches": 2, "range_cm-1": [384, 410], "kinetic_energy_percent": {"S": 94}}, {"branches": 6, "range_cm-1": [444, 494], "kinetic_energy_percent": {"S": 50, "V": 49}}], "zero_point_energy_meV_per_atom": 37.6, "vibrational_free_energy_meV_per_atom": {"50 K": 37, "100 K": 33, "200 K": 14, "298 K": -15, "600 K": -145, "1000 K": -376}, "vibrational_entropy_J_per_K_mol_atoms": {"50 K": 4.1, "100 K": 11.8, "200 K": 23.9, "298 K": 32.5, "600 K": 49.0, "1000 K": 61.5}, "isochoric_heat_capacity_J_per_K_mol_atoms": {"50 K": 7.7, "100 K": 14.4, "200 K": 20.3, "298 K": 22.5, "600 K": 24.3, "1000 K": 24.7}, "isochoric_specific_heat_at_298_K_J_per_g_K": 0.569, "mean_on_site_force_constant_N_per_m": {"K": 25, "Ni": 142, "V": 356, "S": 137}, "rms_displacement_along_one_axis_at_298_K_Å": {"K": 0.156, "Ni": 0.125, "V": 0.106, "S": 0.131}, "rms_displacement_along_one_axis_at_0_K_Å": {"K": 0.068, "Ni": 0.051, "V": 0.044, "S": 0.059}, "rms_displacement_by_axis_at_298_K_Å": {"K": {"a": 0.154, "b": 0.152, "c": 0.161}, "Ni": {"a": 0.095, "b": 0.131, "c": 0.144}, "V": {"a": 0.085, "b": 0.111, "c": 0.118}, "S": {"a": 0.112, "b": 0.141, "c": 0.139}}}, "ground_state": {"method": "r²SCAN+rVV10", "program": "dft", "energy_above_hull_meV_per_atom": 0, "magnetic_order": "antiferromagnetic"}, "notes_on_the_results": {"notes": ["The zone's boundary is listed only where a wave doubles the cell. The softest mode there has 43% of its kinetic energy on S, 21% on Ni, 20% on K and 16% on V.", "The forces are those of its calculated antiferromagnetic order at 0 K."]}, "run_times": {"this_property": ["r²SCAN+rVV10 single point, 60 runs (spin-polarised): from 34 s (16 atoms, 160 k-points) to 9.3 min (32 atoms, 80 k-points) on 16 vCPUs, summing to 3.3 h.", "PBEsol+U single point, 4 runs (16 atoms, spin-polarised): from 28 s (20 k-points, light settings) to 47 s (30 k-points) on 4 vCPUs (Intel Xeon), summing to 2.4 min.", "PBEsol+U single point (16 atoms, 160 k-points, spin-polarised): 26 s on 16 vCPUs (Intel Xeon).", "PBEsol+U search for the lowest filling of the orbitals, 2 runs (16 atoms, 12 k-points, spin-polarised, light settings): 28 s to 2.1 min each on 4 vCPUs (Intel Xeon).", "PBEsol+U relaxation (16 atoms, 30 k-points, spin-polarised, 6 steps): 30 s on 16 vCPUs (Intel Xeon).", "PBEsol+U single point with band energies, 4 runs (16 atoms, 160 k-points, spin-polarised): from 17 s (bands at 15 k-points) to 59 s (bands at 42 k-points) on 16 vCPUs, summing to 2.2 min.", "PBEsol+U DFPT permittivity and Born charges with their ground state (16 atoms, 48 k-points, 320-point k-mesh for the field's response in a reduced basis, spin-polarised): 6.3 min on 32 vCPUs (Intel Xeon).", "phonopy, phonon spectrum and thermal properties from given force constants (16 atoms): 7 s on 4 vCPUs (AMD EPYC).", "phonopy, phonon density of states from given force constants (16 atoms): 4 s on 4 vCPUs (AMD EPYC).", "phonopy, phonon dispersion from given force constants (16 atoms): 2 s on 4 vCPUs (AMD EPYC).", "Together these used 57 vCPU-hours."]}}